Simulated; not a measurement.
{"formula": "CaMgSiO4", "space_group": "Pnma", "property": "dielectric response", "method": {"name": "r²SCAN perturbation theory, at 0 K", "program": "dft", "known_error": "In our tests against measurements, in r²SCAN, electronic permittivities of main-group and closed-shell compounds were typically 4% too high (65 crystals), and static ones under 20 were 4% off (85, mostly measured at room temperature)."}, "notes": ["The indices and the reflectance, at normal incidence, hold well below the gap and above the vibrations, and the polarisability is by Clausius and Mossotti's relation. A single permittivity is a mean over directions, and the single index and the reflectance follow from the mean electronic permittivity. The principal indices are listed lowest first, and the birefringence is their spread.", "Tensors have x along a and y in the plane of a and b, and a Born tensor is that of the atom at its site's listed position, with a row for each direction of the field. An element's sites are numbered in the structure's order.", "The listed frequencies are harmonic, at Γ and transverse, with each degenerate set given once. Stability away from Γ wasn't calculated.", "The remaining notes are on the crystal's structure and ground state.", "The gap in r²SCAN is typically 20 to 30% too narrow, by our tests."], "caution": "The crystal's structure or ground state is in some doubt; see the notes after the results.", "values": {"static_permittivity": 7.26, "electronic_permittivity": 2.75, "ionic_permittivity": 4.5, "refractive_index": 1.66, "principal_refractive_indices": [1.657, 1.661, 1.661], "birefringence": 0.004, "reflectance_below_the_gap": 0.061, "electronic_polarisability_Å3_per_formula_unit": 7.48, "static_permittivity_tensor": [[7.54, 0, 0], [0, 7.36, 0], [0, 0, 6.87]], "electronic_permittivity_tensor": [[2.76, 0, 0], [0, 2.76, 0], [0, 0, 2.75]], "born_charges_e": [{"site": "Ca", "mean": 2.38, "tensor": [[2.67, 0, 0.08], [0, 2.37, 0], [0.06, 0, 2.09]]}, {"site": "Mg", "mean": 2.01, "tensor": [[1.72, -0.29, 0.1], [-0.26, 2.07, -0.13], [0.04, -0.03, 2.24]]}, {"site": "Si", "mean": 2.84, "tensor": [[2.62, 0, 0.03], [0, 2.87, 0], [0.04, 0, 3.02]]}, {"site": "O1", "mean": -1.8, "tensor": [[-2.14, 0, -0.09], [0, -1.56, 0], [-0.05, 0, -1.69]]}, {"site": "O2", "mean": -1.79, "tensor": [[-1.45, 0, 0.01], [0, -1.51, 0], [0, 0, -2.4]]}, {"site": "O3", "mean": -1.82, "tensor": [[-1.71, 0.27, 0.12], [0.27, -2.12, -0.02], [0.1, 0, -1.63]]}], "infrared_active_frequencies_cm-1": [121, 169, 199, 202, 202, 205, 238, 243, 279, 302, 305, 308, 316, 325, 361, 371, 375, 396, 438, 443, 447, 476, 481, 506, 517, 525, 583, 591, 825, 826, 874, 874, 951, 966, 966], "permittivity_that_each_adds": [0.1, 0.08, 0.09, 0.11, 0.03, 0.5, 0.08, 0.12, 0.9, 0.0, 0.35, 0.01, 0.12, 0.0, 0.02, 0.21, 0.15, 0.53, 0.06, 0.07, 0.0, 0.19, 0.0, 0.11, 0.1, 0.0, 0.06, 0.0, 0.02, 0.0, 0.14, 0.18, 0.05, 0.09, 0.0], "other_optical_frequencies_cm-1": [94, 143, 148, 165, 173, 198, 199, 216, 217, 245, 258, 259, 261, 271, 271, 272, 278, 306, 310, 318, 326, 336, 336, 364, 395, 404, 405, 410, 413, 451, 511, 530, 559, 571, 576, 586, 599, 818, 827, 849, 854, 881, 888, 897, 953, 958], "highest_polar_longitudinal_frequency_cm-1": 1048}, "measured": ["Measured: refractive index 1.65 (monticellite, at 589 nm, single value).", "Measured: refractive index 1.65 (monticellite, at 589 nm, single listed value).", "Measured: refractive index 1.64 (monticellite, at 589 nm, single value for birefringent crystal).", "Measured: size of the birefringence 0.017 (monticellite, at 589 nm).", "Measured: size of the birefringence 0.011 (monticellite, may contain up to 10% forsterite in solid solution)."], "structure": {"cell": {"a": 11.091, "b": 6.366, "c": 4.815}, "sites": [["Ca", "4c", 0.2236, 0.25, 0.4777], ["Mg", "4a", 0, 0, 0], ["Si", "4c", 0.4194, 0.25, 0.911], ["O", "4c", 0.0518, 0.25, 0.7476], ["O", "4c", 0.4232, 0.25, 0.2469], ["O", "8d", 0.1469, 0.5448, 0.2723]], "relaxed_in": "r²SCAN", "starting_structure": "a measured one from the Crystallography Open Database"}, "ground_state": {"method": "r²SCAN", "program": "dft", "energy_above_hull_meV_per_atom": 0, "magnetic_order": "none"}, "notes_on_the_results": {"notes": ["Of the 4.50 that the ions add to the mean permittivity, 0.90 comes from the vibration at 279 cm⁻¹ (kinetic energy 49% Ca and 39% O), 0.53 from that at 396 cm⁻¹ (48% O and 47% Mg) and 0.50 from that at 205 cm⁻¹ (35% Mg, 31% O and 30% Ca). The lowest vibration that adds 0.1 or more is at 202 cm⁻¹ (88% Ca), and adds 0.11. The polar vibrations' mean frequency, weighted by what each adds and taken over inverse squares, is 297 cm⁻¹. That leaves out those under 169 cm⁻¹, which together add only 0.10.", "The lowest optical vibration's kinetic energy is 45% O, 24% Mg and 22% Si, and the highest one's 53% O and 47% Si.", "The structure's symmetry forbids piezoelectricity.", "The remaining notes are on the crystal's structure and ground state.", "Learned potentials relaxed some other structures of this formula and put them higher, and DFT didn't calculate them, so one may still be lower."]}, "run_times": {"this_property": ["r²SCAN DFPT Γ-point phonons, permittivity and Born charges with their ground state (28 atoms, 24 k-points, further k-points of its own for the field's response): 58 s on 16 vCPUs (AMD EPYC)."]}}